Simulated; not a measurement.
{"formula": "RhSnSbO6", "space_group": "P4_2nm", "property": "piezoelectric response", "method": {"name": "r²SCAN, from the Berry phases and stresses of strained cells, the Born charges and the vibrations at Γ, at 0 K", "program": "dft", "known_error": "In our tests of r²SCAN on three crystals like wurtzite, d₃₃ was 2 to 20% from the measured one, and a soft crystal's coefficients, or those whose electrons' and atoms' parts largely cancel, can be much further off."}, "notes": ["The coefficients are the independent ones of one domain, in Voigt's notation, with x along a and y in the plane of a and b. e is for a held strain, and d for a free crystal. Both change sign in the inverted crystal.", "The values leave out spin–orbit coupling.", "The remaining notes are on the crystal's structure and ground state.", "In our tests on compounds of Rh, Ir, Pd, Pt or Au with oxygen or a halogen, the gap in r²SCAN was typically 30 to 50% narrower than HSE06's, which may itself be too wide."], "caution": "Some of these results are doubtful; see the notes after them.", "values": {"largest_longitudinal_e_C_per_m2": 0.08, "largest_longitudinal_d_pC_per_N": 0.3, "largest_shear_d_pC_per_N": 0.4, "size_of_hydrostatic_d_pC_per_N": 0.1, "largest_longitudinal_g_mV_m_per_N": 2.7, "largest_thickness_coupling_k2_percent": 0.0, "largest_shear_thickness_coupling_k2_percent": 0.0, "largest_clamped_film_e31f_C_per_m2": 0.07, "largest_harvesting_figure_GPa": 0.06, "e_C_per_m2": {"e15": -0.04, "e31": -0.03, "e33": 0.08}, "d_pC_per_N": {"d15": -0.4, "d31": -0.2, "d33": 0.3}, "elastic_constants_GPa": {"C11": 268, "C12": 203, "C13": 153, "C33": 489, "C44": 101, "C66": 218}}, "structure": {"cell": {"a": 4.673, "c": 9.451}, "sites": [["Rh", "2a", 0, 0, 0], ["Sn", "2a", 0, 0, 0.3331], ["Sb", "2a", 0, 0, 0.6657], ["O", "4c", 0.1891, 0.1891, 0.8299], ["O", "4c", 0.193, 0.193, 0.5037], ["O", "4c", 0.1972, 0.1972, 0.1659]], "relaxed_in": "r²SCAN", "starting_structure": "a calculated one from the Alexandria database"}, "ground_state": {"method": "r²SCAN", "program": "dft", "energy_above_hull_meV_per_atom": 2, "magnetic_order": "none"}, "notes_on_the_results": {"notes": ["The longitudinal e is largest in size along c, at +0.08 C/m². Of that, −0.04 comes from the electrons with the atoms held, and +0.12 from the atoms' shifts, which follow the vibration at 286 cm⁻¹ (68% Sn, 16% Rh and 13% Sb, by kinetic energy).", "A plate's most nearly longitudinal thickness vibration has a coupling k² of under 0.1%, however the plate is cut. A shear thickness vibration's k² is under 0.1% in any cut.", "In a film that its substrate holds in the plane, the transverse coefficient e₃₁,f, which is the charge on its faces for a stretch in the plane, is up to 0.07 C/m² in size, with the film's normal along (x, y, z) = (0.90, 0.00, 0.44). With that normal, e₃₁,f is +0.07 C/m² for a stretch along (x, y, z) = (−0.44, 0.00, 0.90), against +0.01 for one across that. Of the +0.07, −0.05 comes from the electrons with the atoms held, and +0.12 from the atoms' shifts, to which the vibration at 555 cm⁻¹ (93% O, by kinetic energy) gives +0.27. The harvesting figure e₃₁,f²/ε is up to 0.06 GPa, with the normal along (x, y, z) = (0.90, 0.00, 0.44), where the film's relative permittivity is 10.9.", "In size, the largest longitudinal d is 0.3 pC/N, along c. The largest voltage coefficient g of a plate with electrodes on its faces, which is d over the free crystal's permittivity, both along its normal, is 2.7 mV m/N, along c. The largest shear coefficient of any cut is 0.4 pC/N in size, with the field along any direction normal to c, and the shear in a plane that contains the field. The hydrostatic coefficient, which is the polarisation that an equal pressure on all sides gives, is 0.1 pC/N in size. For a field along the polar axis, in whichever sense gives the larger result, the least of the three principal strain coefficients is −0.2 pC/N. That is no further from zero than its error of 0.8 pC/N, so its sign isn't settled.", "No total e here reaches 0.1 C/m², and two programs' values can differ by 0.02 C/m², so e and the figures that follow from it are rough."]}, "run_times": {"this_property": ["r²SCAN DFPT Γ-point phonons, permittivity and Born charges with their ground state (18 atoms, 100 k-points, further k-points of its own for the field's response): 2.1 min on 16 vCPUs (Intel Xeon).", "r²SCAN single point with Berry-phase polarisation, 3 runs (18 atoms, 196 k-points): 29 to 42 s each on 4 vCPUs (Intel Xeon), summing to 1.9 min.", "r²SCAN single point with Berry-phase polarisation, 2 runs (18 atoms, 196 k-points): 8 to 17 s each on 16 vCPUs.", "Together these used 48 vCPU-minutes."]}}